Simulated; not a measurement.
{"formula": "Ba3Sb2S7", "space_group": "C2/c", "property": "point defect", "of": {"defect": "S vacancy", "site": ["S", "8f", 0.0542, 0.2539, 0.1804]}, "method": {"name": "DD-RSH-CAM supercell at one k-point, with the atoms held where r²SCAN+rVV10 left them after a search in PBEsol, and corrected for its size", "program": "VASP 6.6.1, with our DFT code for the band gap and the permittivities, and pydefect 0.10.1 for the correction", "known_error": "Seven anion vacancies' levels were 0.2 eV from measured ones on average."}, "notes": ["VASP then ran DD-RSH-CAM on four of the defect's structures and on the perfect cell, with the atoms held. Those are the states that were stable in r²SCAN or might become so, and the hybrid hasn't tested any other charge. The valence-band top is the perfect cell's highest level, moved by r²SCAN's step from its k-point to the true top, and the gap of 3.3 eV is DD-RSH-CAM's by our DFT code. These values leave out spin–orbit coupling, which hardly changes the ground state's gap. DD-RSH-CAM's share of exact exchange falls from 100% at short range to 19% at long range, which is the inverse of the crystal's electronic permittivity, and is half way between at 0.4 Å.", "The remaining notes are on the crystal's structure and ground state.", "The gap in r²SCAN+rVV10 is typically 20 to 30% too narrow, by our tests."], "caution": "Some of these results are doubtful; see the notes after them.", "structure": {"cell": {"a": 18.337, "b": 12.249, "c": 13.159, "beta": 110.14}, "sites": [["Ba", "8f", 0.0982, 0.0038, 0.1727], ["Ba", "8f", 0.1061, 0.4988, 0.1766], ["Ba", "8f", 0.131, 0.2551, 0.4428], ["Sb", "8f", 0.0836, 0.2769, 0.9079], ["Sb", "8f", 0.2304, 0.0283, 0.9897], ["S", "8f", 0.0523, 0.251, 0.6278], ["S", "8f", 0.0542, 0.2539, 0.1804], ["S", "8f", 0.0791, 0.4796, 0.9122], ["S", "8f", 0.0856, 0.0083, 0.9153], ["S", "8f", 0.1418, 0.2517, 0.1137], ["S", "8f", 0.2458, 0.1013, 0.6349], ["S", "8f", 0.2476, 0.1033, 0.362]], "relaxed_in": "r²SCAN+rVV10", "starting_structure": "a calculated one from the Materials Project"}, "values": {"host_band_gap_eV": 3.29, "stable_charges": null, "transition_levels": [{"charges": "+2/0", "above_valence_band_eV": null, "below_conduction_band_eV": null}, {"charges": "0/-2", "above_valence_band_eV": null, "below_conduction_band_eV": null}]}, "ground_state": {"method": "r²SCAN+rVV10", "program": "our DFT code", "energy_above_hull_meV_per_atom": 0, "magnetic_order": "none"}, "notes_on_the_results": {"notes": ["Charges from +2 to −2 were calculated, in a supercell of 48 atoms whose images lie 11.0 Å apart. There, at one mean-value k-point, away from Γ, VASP relaxed eleven defect structures with PBEsol, and then, with r²SCAN+rVV10, the best at each charge that the defect held. A relaxation stops, often at its first step in the second functional, once it is predicted to gain under 4 meV more in the first or 8 meV in the second, and that gain is counted. One that runs out of steps may have up to 50 meV left. The size correction (after Kumagai and Oba) uses a static permittivity of 10.5 to 12.3 by axis. Of three sites it is on the one that is lowest at a charge of 0, by 1.48 and 1.54 eV in PBEsol. Its other charges were started only there, and on another site its levels may differ. Of the seven sites that S has, only three were calculated.", "The study in r²SCAN has these doubts. At a charge of +2, but for the move of the valence-band top to HSE06's, holes are bound hardly more deeply than in the perfect crystal, if at all, and may lie on the host. So that charge isn't counted. A separate search, for the crystal's doping limits, found this defect lower, with a formation energy at the valence-band top of 6.92 eV at a charge of −4, though perhaps on another site. So a stable charge or a level may be missing or wrong here. Whether a charge more positive than 0 is stable isn't known, since that turns on an energy that this method can't give. The hybrid ran only on its structures, so a level beside a charge of +2 isn't settled here either.", "As the Fermi level rises through the gap, the defect's charge seems to go from +2 to 0, then −2. (+2/0) isn't settled, and came out 1.00 eV above the valence-band top and 2.29 eV below the conduction-band bottom. It takes more than one electron at once (negative U), and there the charge +1 lies 0.37 eV higher. (0/−2) isn't settled: at a charge of −1, its hole might trap itself in so polar a crystal, and no distortion that would trap it was calculated. Whatever that state's energy, the charges 0 and −2 cross 1.93 eV above the valence-band top and 1.36 eV below the conduction-band bottom. The charge of 0 may not be stable at all, since the state at a charge of −1 may lie lower.", "Counting from the valence-band top, the study from r²SCAN+rVV10's energies, in HSE06's gap of 2.8 eV, has (+2/0) at 0.46 eV; (0/−2) unsettled at 1.41 eV. That puts (+2/0) 2.32 eV below HSE06's conduction-band bottom. Not all of that study's levels are settled.", "At a charge of 0, one S atom nearby moves 1.5 Å, to lie between two empty sites, and then has 1 Sb at 2.49 Å. At a charge of −2, one S atom nearby moves 1.5 Å, to lie between two empty sites, and then has 1 Sb at 2.51 Å, and two S have formed a bond of 2.12 Å. At a charge of +2, one S atom nearby moves 1.7 Å, into the empty site (so that the vacancy is then on that atom's site), and then has 1 Sb at 2.37 Å.", "At a charge of −2, DD-RSH-CAM leaves a force of 0.8 eV/Å, net of any in the perfect cell, on an atom, so that state might gain up to some tenths of an eV by relaxing.", "At a charge of +2 the vacancy has moved from the site that is named to a neighbouring one, which may be of another kind. Only the nearest neighbours are listed, so longer bonds may be left out."]}, "run_times": {"this_property": ["Our DFT code, r²SCAN DFPT permittivity and Born charges with their ground state (48 atoms, 16 k-points, further k-points of its own for the field's response): 1.9 min on 16 vCPUs (AMD EPYC).", "Our DFT code, RPA@r²SCAN dielectric matrix at one q-point with its ground state (48 atoms, 1 k-point, 5,788 empty bands, 100 eV screening cutoff): 29 min on 16 vCPUs (AMD EPYC).", "Our DFT code, DD-RSH-CAM single point (48 atoms, 4 k-points): 4.8 min on 32 vCPUs (AMD EPYC).", "Our DFT code, DD-RSH-CAM's screened stand-in single point with band energies (48 atoms, 4 k-points, bands at 3 k-points): 8.6 min on 32 vCPUs (AMD EPYC).", "Our DFT code, r²SCAN single point, 2 runs (48 atoms): 11 s (9 k-points) and 28 s (30 k-points) on 16 vCPUs (AMD EPYC).", "Our DFT code, r²SCAN single point with band energies, 3 runs (48 atoms, 9 k-points): from 45 s (bands at 37 k-points) to 59 s (bands at 34 k-points) on 16 vCPUs (AMD EPYC), summing to 2.5 min.", "Our DFT code, HSE06 single point with band energies (48 atoms, 4 k-points, bands at 3 k-points): 7.3 min on 32 vCPUs (AMD EPYC).", "Our DFT code, r²SCAN single point with band energies (48 atoms, 18 k-points, bands at 4 k-points): 16 s on 16 vCPUs (AMD EPYC).", "Our DFT code, r²SCAN DFPT Γ-point phonons, permittivity and Born charges with their ground state (48 atoms, 16 k-points, further k-points of its own for the field's response): 5.2 min on 16 vCPUs (AMD EPYC).", "pydefect, finite-size charge corrections, 15 runs: 2 to 3 s each on 4 vCPUs, summing to 38 s.", "Its runs, timed or not, include those on the perfect crystal, and the semilocal search for the defect's structures."]}}